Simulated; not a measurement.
{"material": "amorphous SiO₂/largely crystalline HfO₂ with an oxide layer of 75% Sc and 25% Ba", "family": "dipole layers between amorphous silica and largely crystalline hafnia", "design": {"dopant": "Ba", "codopant": "Sc", "share": 75}, "added_cations_1e14_per_cm2": {"Ba": 1.81, "Sc": 5.44}, "method": "Learned potentials made this structure. NEP89 quenched the two films, and PET-MAD relaxed them, and then, with every mass set to 25 u, melted the middle of the stack at 5000 K, held it at 3200 K for 4.5 ps, cooled it to 1400 K in 9 ps and then to 100 K, and relaxed it. r²SCAN at 500 eV (PAW, Γ point, dipole correction) then relaxed it for up to 12 steps, towards 0.12 eV/Å. Atoms tagged 0 stayed where the potentials put them, and those tagged 2 moved as one body. The undoped stacks' and crystalline oxides' values were calculated beforehand in the DFT code, with the same PAW files. A threshold shift is the vacuum step of a blank, which is the same stack with a layer of HfO₂, less this stack's.", "check_against_measurements": "This method missed its check: for six elements, differences between mean shifts were 0.32 V off, where 0.25 was allowed and predicting no change gives 0.44. That supports a large change's direction, and not its size. The other quantities are unchecked. No measured shift was compared for Ba. Measured with Sc alone, in other stacks: −0.05 V for a whole film of its oxide, with fixed charge taken out (Adachi et al., ECS Transactions 11(4), 157, 2007).", "limits": "There is no silicon channel, gate metal or fixed charge, and the layer was put at the interface by hand. The potentials have no explicit long-range electrostatics. PET-MAD's energies favour large dipoles more than r²SCAN's do, so it probably exaggerates differences between layers. The slab's free faces can set its gap. The melt's height is fixed by an assumed volume for each oxide, which the added thickness mostly repeats.", "note": "This is one small glass. Its step scatters from glass to glass by 0.6 to 1.2 V, depending on the layer, so only the mean of many is a prediction. A state's shares are as the DFT code divides it among the atoms, and another division would give other shares.", "zero_of_the_shifts": "The blank only adds HfO₂ to HfO₂, which should shift nothing, yet its vacuum step lies 0.26 ± 0.05 V from that of the stack with no layer, for an unknown cause. So the zero of these shifts is unsure by about that much, and those from the blank were mostly more negative than the measured ones.", "threshold_shift_of_all_cells_V": {"mean": -0.555, "standard_error": 0.081, "cells": 128, "mean_from_the_stack_with_no_layer": -0.291}, "r2SCAN": {"vacuum_step_hafnia_less_silica_eV": -0.751, "slab_gap_eV": 4.091, "highest_filled_state_shares": {"O": 0.94, "Si": 0.0, "Hf": 0.05, "Sc": 0.0, "Ba": 0.0}, "lowest_empty_state_shares": {"O": 0.41, "Si": 0.0, "Hf": 0.59, "Sc": 0.0, "Ba": 0.0}, "threshold_shift_V": -0.165, "largest_force_left_eV_per_angstrom": 0.084, "dopants": {"Ba": {"effective_coordination_number": 7.09, "oxygen_bond_angstrom": 2.803, "share_of_its_oxygens_on_Si": 0.5, "share_of_its_oxygens_on_Hf": 0.5}, "Sc": {"effective_coordination_number": 4.59, "oxygen_bond_angstrom": 2.031, "share_of_its_oxygens_on_Si": 0.55, "share_of_its_oxygens_on_Hf": 0.35}}, "Si_O_Si_bridges": 39, "oxygens_on_one_Si": 18, "O_O_bonds": 0}, "structure_from_the_learned_potentials": {"cell_angstrom": [10.5, 10.5, 29.0], "elements": "O O O O O O O O O O Si O O Si O Si O Si Si Si O O Si O Si Si O O O O O O O O O Si Si Si Si O O O O Si Si Si Si O O O O O O Si O Si Si Si O Si Si O O O Si O O O O O O O O O Hf O O Hf O O O O Hf Hf O Hf Hf O O O O O O O Hf Hf Hf O O O Hf O O O O Hf O O O O O Hf Hf O O O O Hf O O O Hf Hf O O Hf Hf O O O Hf O Hf O O Hf Hf O Hf O Hf O O O Sc Ba O Sc Sc O O O O O O Ba O Sc O Sc O O Sc", "tags": "1111110101100110011011001100011111101000000011001010110101000101010000002122121222221111211211111221122111122212122222112121221122222111112122111111111111111111111", "positions_angstrom": [[3.798, 6.186, 10.73], [3.88, 5.539, 13.273], [9.941, 10.242, 11.152], [1.512, 0.484, 9.845], [9.788, 4.734, 11.031], [10.207, 3.853, 13.448], [4.453, 9.65, 6.856], [9.009, 0.503, 14.192], [8.537, 1.467, 6.407], [8.566, 7.086, 10.588], [2.861, 5.934, 12.082], [7.376, 3.233, 5.094], [0.946, 4.693, 7.096], [3.139, 2.001, 12.829], [5.85, 0.028, 10.683], [6.876, 3.673, 9.017], [5.668, 2.308, 6.619], [5.896, 9.138, 11.568], [1.728, 2.02, 10.32], [7.638, 4.477, 6.135], [7.465, 4.706, 10.082], [6.948, 2.132, 9.577], [7.037, 1.801, 5.879], [3.736, 7.984, 8.915], [0.983, 0.527, 16.797], [0.006, 10.314, 9.646], [4.227, 7.091, 6.508], [0.634, 2.072, 6.687], [2.06, 8.692, 6.989], [9.724, 7.679, 12.805], [2.328, 0.594, 13.033], [7.458, 6.288, 12.806], [7.382, 8.897, 12.231], [0.546, 2.438, 11.42], [1.74, 4.82, 11.736], [10.15, 5.696, 7.119], [9.78, 4.299, 18.034], [1.544, 3.213, 7.425], [5.978, 0.838, 9.266], [6.539, 0.26, 5.502], [0.088, 8.867, 8.821], [5.784, 6.479, 8.484], [7.687, 3.846, 7.633], [4.573, 2.698, 7.745], [8.255, 7.5, 12.135], [4.768, 7.025, 9.691], [0.469, 8.68, 7.239], [9.09, 5.178, 5.994], [5.794, 7.871, 10.57], [5.279, 3.87, 8.659], [4.706, 8.982, 12.643], [10.352, 9.984, 6.464], [3.091, 2.254, 11.186], [0.619, 7.641, 13.589], [9.738, 0.863, 8.594], [0.356, 3.997, 11.989], [5.798, 6.813, 6.877], [8.852, 5.601, 10.064], [4.536, 1.378, 8.701], [9.944, 0.983, 6.994], [3.575, 8.362, 7.326], [0.473, 6.962, 15.049], [6.461, 5.6, 6.048], [4.622, 2.165, 13.474], [6.073, 9.755, 6.719], [2.332, 3.104, 13.731], [9.519, 5.755, 8.613], [6.605, 8.215, 6.567], [3.15, 3.108, 7.084], [6.627, 10.364, 8.134], [1.504, 2.949, 9.013], [10.481, 7.232, 6.722], [4.71, 1.378, 22.089], [5.971, 4.389, 14.546], [1.208, 8.099, 23.478], [1.206, 9.353, 21.895], [8.068, 0.531, 18.218], [6.457, 5.514, 22.378], [0.747, 1.696, 15.751], [1.21, 6.627, 22.091], [6.456, 4.14, 23.848], [8.204, 9.355, 21.896], [9.958, 5.516, 22.378], [4.71, 2.847, 23.48], [4.473, 5.766, 18.129], [1.264, 2.229, 19.928], [5.269, 1.119, 16.249], [9.995, 1.391, 20.361], [8.208, 6.63, 22.088], [6.359, 2.956, 19.42], [4.691, 8.608, 18.185], [1.211, 4.102, 21.898], [6.426, 5.714, 20.235], [3.139, 8.298, 20.124], [1.338, 8.043, 16.519], [1.374, 7.23, 19.869], [6.653, 9.538, 18.708], [2.96, 1.7, 23.906], [2.958, 4.141, 23.857], [1.579, 6.489, 17.909], [4.768, 2.004, 19.881], [9.953, 1.701, 23.906], [2.96, 6.951, 23.906], [0.717, 3.993, 18.871], [7.121, 1.761, 15.787], [2.748, 4.768, 18.061], [2.447, 4.442, 16.128], [6.457, 9.391, 23.854], [8.208, 1.383, 22.08], [4.708, 6.63, 22.087], [6.343, 8.14, 20.122], [9.956, 0.265, 22.379], [2.98, 9.83, 18.781], [6.457, 6.948, 23.905], [9.958, 6.951, 23.904], [4.714, 9.354, 21.893], [4.705, 4.102, 21.897], [2.958, 0.265, 22.378], [10.284, 9.909, 16.579], [5.999, 6.981, 15.559], [1.207, 1.378, 22.095], [4.731, 6.938, 19.769], [4.71, 8.099, 23.478], [8.177, 8.306, 18.439], [2.958, 9.392, 23.847], [8.208, 2.849, 23.474], [8.091, 1.833, 19.714], [6.436, 0.492, 20.263], [8.208, 4.107, 21.892], [6.462, 1.698, 23.903], [8.207, 8.099, 23.479], [9.956, 4.142, 23.85], [6.46, 0.262, 22.378], [2.851, 5.782, 20.206], [8.876, 3.007, 18.363], [8.374, 0.205, 16.097], [8.109, 6.884, 19.791], [10.03, 6.616, 20.409], [1.208, 2.851, 23.482], [2.905, 0.718, 20.287], [2.959, 5.513, 22.383], [9.953, 9.392, 23.851], [6.628, 9.74, 16.538], [4.536, 2.893, 16.444], [4.926, 8.401, 16.153], [7.421, 2.763, 13.273], [8.789, 5.524, 18.455], [3.163, 9.412, 13.836], [5.803, 6.175, 13.824], [4.459, 10.209, 15.137], [1.002, 9.196, 13.92], [3.04, 7.921, 15.503], [1.292, 1.101, 18.303], [1.935, 7.209, 12.653], [1.212, 8.81, 18.605], [6.642, 4.563, 17.113], [10.018, 4.363, 16.462], [0.808, 3.616, 15.174], [3.175, 3.125, 19.314], [3.992, 3.842, 14.727], [2.307, 10.037, 16.71], [4.717, 0.711, 18.24], [0.079, 0.264, 12.977]]}, "structure_after_r2SCAN": {"cell_angstrom": [10.5, 10.5, 29.0], "elements": "O O O O O O O O O O Si O O Si O Si O Si Si Si O O Si O Si Si O O O O O O O O O Si Si Si Si O O O O Si Si Si Si O O O O O O Si O Si Si Si O Si Si O O O Si O O O O O O O O O Hf O O Hf O O O O Hf Hf O Hf Hf O O O O O O O Hf Hf Hf O O O Hf O O O O Hf O O O O O Hf Hf O O O O Hf O O O Hf Hf O O Hf Hf O O O Hf O Hf O O Hf Hf O Hf O Hf O O O Sc Ba O Sc Sc O O O O O O Ba O Sc O Sc O O Sc", "tags": "1111110101100110011011001100011111101000000011001010110101000101010000002122121222221111211211111221122111122212122222112121221122222111112122111111111111111111111", "positions_angstrom": [[3.867, 6.144, 10.625], [3.842, 5.769, 13.167], [9.964, 10.241, 11.099], [1.559, 0.495, 9.846], [9.777, 4.63, 10.932], [10.32, 4.085, 13.334], [4.453, 9.65, 6.856], [9.184, 0.78, 13.849], [8.537, 1.467, 6.407], [8.68, 7.114, 10.532], [2.864, 6.031, 11.924], [7.376, 3.233, 5.094], [0.946, 4.693, 7.096], [3.27, 2.172, 12.792], [5.83, 0.028, 10.678], [6.876, 3.673, 9.017], [5.668, 2.308, 6.619], [5.959, 9.136, 11.535], [1.825, 2.032, 10.303], [7.638, 4.477, 6.135], [7.45, 4.73, 10.077], [6.953, 2.133, 9.572], [7.037, 1.801, 5.879], [3.736, 7.984, 8.915], [1.131, 0.846, 16.491], [0.038, 10.324, 9.618], [4.227, 7.091, 6.508], [0.634, 2.072, 6.687], [2.06, 8.692, 6.989], [9.777, 7.777, 12.782], [2.46, 0.78, 12.983], [7.572, 6.284, 12.664], [7.451, 8.91, 12.163], [0.656, 2.447, 11.434], [1.797, 4.873, 11.522], [10.15, 5.696, 7.119], [10.049, 4.796, 17.74], [1.544, 3.213, 7.425], [5.978, 0.838, 9.266], [6.539, 0.26, 5.502], [0.088, 8.867, 8.821], [5.784, 6.479, 8.484], [7.687, 3.846, 7.633], [4.573, 2.698, 7.745], [8.358, 7.546, 12.068], [4.8, 7.047, 9.66], [0.469, 8.68, 7.239], [9.09, 5.178, 5.994], [5.846, 7.883, 10.522], [5.279, 3.87, 8.659], [4.83, 8.853, 12.651], [10.352, 9.984, 6.464], [3.208, 2.338, 11.124], [0.743, 7.769, 13.407], [9.738, 0.863, 8.594], [0.453, 4.053, 11.878], [5.798, 6.813, 6.877], [8.859, 5.602, 10.048], [4.536, 1.378, 8.701], [9.944, 0.983, 6.994], [3.575, 8.362, 7.326], [0.77, 7.078, 14.857], [6.461, 5.6, 6.048], [4.738, 2.328, 13.511], [6.073, 9.755, 6.719], [2.449, 3.317, 13.597], [9.519, 5.755, 8.613], [6.605, 8.215, 6.567], [3.15, 3.108, 7.084], [6.627, 10.364, 8.134], [1.504, 2.949, 9.013], [10.481, 7.232, 6.722], [5.033, 1.889, 21.689], [6.01, 4.756, 14.272], [1.531, 8.61, 23.079], [1.528, 9.864, 21.496], [8.361, 1.033, 17.86], [6.78, 6.026, 21.978], [0.572, 2.04, 15.585], [1.533, 7.138, 21.691], [6.779, 4.651, 23.449], [8.527, 9.866, 21.496], [10.28, 6.027, 21.979], [5.032, 3.358, 23.08], [4.763, 6.244, 17.749], [1.569, 2.651, 19.536], [5.541, 1.559, 15.738], [10.311, 1.786, 19.955], [8.53, 7.141, 21.689], [6.643, 3.418, 19.049], [5.027, 9.043, 17.82], [1.534, 4.613, 21.499], [6.745, 6.232, 19.832], [3.46, 8.822, 19.721], [1.532, 8.398, 16.204], [1.691, 7.747, 19.517], [6.933, 10.039, 18.324], [3.282, 2.211, 23.506], [3.28, 4.652, 23.457], [1.807, 6.897, 17.621], [5.072, 2.431, 19.439], [10.276, 2.212, 23.506], [3.282, 7.462, 23.507], [0.995, 4.422, 18.52], [7.396, 2.239, 15.402], [3.051, 5.234, 17.798], [2.619, 4.754, 15.924], [6.78, 9.902, 23.454], [8.531, 1.894, 21.68], [5.031, 7.141, 21.687], [6.65, 8.668, 19.765], [10.278, 0.776, 21.98], [3.301, 10.299, 18.343], [6.779, 7.46, 23.506], [10.28, 7.462, 23.505], [5.037, 9.865, 21.494], [5.028, 4.614, 21.498], [3.28, 0.776, 21.979], [10.485, 10.176, 16.291], [6.314, 7.32, 15.203], [1.53, 1.889, 21.696], [5.057, 7.441, 19.382], [5.032, 8.61, 23.078], [8.452, 8.808, 18.032], [3.281, 9.903, 23.448], [8.53, 3.36, 23.075], [8.383, 2.301, 19.375], [6.727, 0.979, 19.88], [8.531, 4.618, 21.493], [6.785, 2.209, 23.503], [8.53, 8.611, 23.08], [10.279, 4.654, 23.45], [6.783, 0.774, 21.978], [3.177, 6.288, 19.835], [9.133, 3.537, 18.115], [8.663, 0.686, 15.77], [8.418, 7.423, 19.418], [10.341, 7.182, 20.035], [1.53, 3.362, 23.083], [3.229, 1.156, 19.879], [3.281, 6.024, 21.983], [10.276, 9.903, 23.451], [6.916, 10.223, 16.155], [4.8, 3.279, 16.253], [5.292, 8.766, 15.833], [7.688, 3.401, 12.986], [9.106, 6.053, 18.127], [3.31, 9.622, 13.781], [5.809, 6.539, 13.54], [4.73, 10.478, 14.835], [1.148, 9.316, 13.758], [3.317, 8.221, 15.339], [1.636, 1.466, 17.927], [1.904, 7.309, 12.326], [1.528, 9.272, 18.206], [6.961, 4.997, 16.75], [10.151, 4.806, 16.154], [0.959, 3.956, 15.017], [3.446, 3.58, 19.0], [4.11, 4.168, 14.578], [2.484, 10.464, 16.189], [5.024, 1.121, 17.81], [0.246, 0.45, 12.78]]}, "run_times": ["melt and quench of 2 cells with the learned potential PET-MAD, 64 runs (163 atoms): 2,089 to 5,390 s each on 4 vCPUs (AMD EPYC, Intel Xeon).", "r²SCAN relaxation, 128 runs (163 atoms): 116 to 1,160 s each on 16 vCPUs (AMD EPYC, Intel Xeon).", "HSE06 single point, 4 runs (163 atoms): 442 to 1,558 s each on 16 vCPUs (AMD EPYC, Intel Xeon)."]}